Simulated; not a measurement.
{"formula": "Y3Au2Al9", "space_group": "Immm", "property": "orbital make-up of the electronic states", "method": {"name": "r²SCAN, with Löwdin's projections of the states", "program": "our DFT code", "known_error": "In our tests on 61 crystals, our DFT code and VASP agreed within 0.05 eV on a centre and 1 point on a share nine times in ten, but another choice of orbitals often changes a share by 10 to 60% of itself, and typically moves a centre by 0.1 eV, or by 0.3 for an early metal's d and 0.7 for a metal's p."}, "notes": ["Our DFT code projects the states on free atoms' orbitals, made orthogonal by Löwdin's method, and our own script averages over energy, so counts and shares are approximate.", "A shell's centre is the mean energy of the middle 80% of its filled states, over all its element's atoms, and its marks are the means around their 10% and 90% points. Its count includes its share of the bonds, so a formally empty shell has one too.", "Energies are from the Fermi level, and states are counted down to −12 eV, or −17 for Y 4d and Al 3p. A shell may have gaps between its marks, so its centre is a mean and needn't be a level. Weight in a distant band can pull a mark far out, and the centre too.", "Densities of states are of both spins, and are converged to about 5%, except beside narrow peaks and in dips. Those at the Fermi level are averaged over about 0.1 eV, so beside a steep edge they take in its tail.", "The rest of the states lies in shells that aren't named, such as most elements' outer s, or in no orbital, as between the atoms. Most metals' empty p shells aren't projected on, so their neighbours' counts and shares take in part of that weight.", "The d shell of Y is wide enough to take in part of the neighbours' states, so its weight in the filled states and at the Fermi level can be too high.", "These states are calculated without spin–orbit coupling, which would split Au 5d."], "structure": {"cell": {"a": 4.277, "b": 10.17, "c": 12.289}, "sites": [["Y", "2a", 0, 0, 0], ["Y", "4i", 0, 0, 0.3119], ["Au", "4h", 0, 0.2124, 0.5], ["Al", "2d", 0.5, 0, 0.5], ["Al", "8l", 0, 0.279, 0.132], ["Al", "8l", 0, 0.3731, 0.3381]], "relaxed_in": "r²SCAN", "starting_structure": "a calculated one from the Alexandria database"}, "values": {"filled_shells": {"Y 4d": {"electrons_per_atom": 2.3, "centre_eV": -2.37, "lower_mark_eV": -6.5, "upper_mark_eV": -0.5}, "Au 5d": {"electrons_per_atom": 9.5, "centre_eV": -6.17, "lower_mark_eV": -7.2, "upper_mark_eV": -4.4}, "Al 3p": {"electrons_per_atom": 2.3, "centre_eV": -3.6, "lower_mark_eV": -7.7, "upper_mark_eV": -1.1}}, "states_at_the_fermi_level_per_eV_per_atom": 0.24, "mean_states_per_eV_per_atom_in_ranges_from_the_fermi_level": {"−1.5 to 0 eV": 0.34, "−0.3 to 0 eV": 0.21, "0 to 0.3 eV": 0.29, "0 to 1.5 eV": 0.36}, "shares_at_the_fermi_level_percent": {"Y 4d": 44, "Al 3p": 36, "Au 5d": 4, "the rest": 17}, "states_at_the_fermi_level_per_eV_per_atom_of_its_element": {"Y 4d": 0.49, "Au 5d": 0.061, "Al 3p": 0.13}}, "ground_state": {"method": "r²SCAN", "program": "our DFT code", "energy_above_hull_meV_per_atom": 36, "magnetic_order": "none"}, "notes_on_the_results": {"notes": ["Within 1.5 eV of the Fermi level the density of states, per eV and atom and averaged over about 0.1 eV, is highest (0.49) at +1.20 eV. Within 1.5 eV of the Fermi level it is lowest (0.21) at −0.15 eV."]}, "run_times": {"this_property": ["Our DFT code, r²SCAN single point with density of states (14 atoms, 9×9×9 k-mesh, 17×17×17 k-mesh for the density of states): 51 s on 16 vCPUs (AMD EPYC)."]}}